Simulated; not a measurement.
{"formula": "Na2SrPaS4", "space_group": "I-4m2", "property": "band gap", "method": {"name": "HSE06, without phonons or spin–orbit coupling", "program": "dft", "known_error": "We have no test on such magnets, and in our tests on four magnetic dioxides of actinides HSE06 missed the measured gap by 0.3 eV on average."}, "notes": ["Whether the gap is direct is judged in the zone of the magnetic cell, which is twice as large as the crystal's primitive cell and folds its bands.", "HSE06 with spin–orbit coupling isn't set up here for magnets.", "Spin–orbit coupling, which is left out, splits a partly filled f shell, and may change this gap markedly.", "The remaining notes are on the crystal's structure and ground state.", "Few compounds of Pa have been made, so a missing competing phase is likelier than usual.", "A partly filled 5f shell has several states in r²SCAN, and a calculation can end in one that is up to 0.1 eV per atom above the lowest, with another gap and another ranking of the magnetic orders.", "r²SCAN puts the filled 5f levels of protactinium too high and the empty ones too low, so the real gap may be much wider than r²SCAN's.", "The ground state's two gaps alone don't show whether spin–orbit coupling has inverted the bands.", "r²SCAN+rVV10 can choose the wrong magnetic order, or give one to a crystal that really has none."], "caution": "The crystal's structure or ground state is in some doubt; see the notes after the results.", "structure": {"cell": {"a": 5.694, "c": 11.998}, "sites": [["Na", "2a", 0, 0, 0], ["Na", "2c", 0, 0.5, 0.25], ["Sr", "2b", 0, 0, 0.5], ["Pa", "2d", 0, 0.5, 0.75], ["S", "4e", 0, 0, 0.2507], ["S", "4f", 0, 0.5, 0.5279]], "relaxed_in": "r²SCAN+rVV10", "starting_structure": "a calculated one from the Alexandria database"}, "values": {"band_gap_eV": 2.06, "gap_type": "direct", "least_direct_gap_eV": 2.06, "band_gap_with_spin_orbit_eV": null}, "ground_state": {"method": "r²SCAN+rVV10", "program": "dft", "energy_above_hull_meV_per_atom": 43, "band_gap_eV": 0.77, "band_gap_with_spin_orbit_eV": 0.6, "magnetic_order": "antiferromagnetic", "kind_of_order_is_decided_in_this_method": false}, "notes_on_the_results": {"notes": ["The remaining notes are on the crystal's structure and ground state.", "The ground state's moments on protactinium are the spins alone, without the orbital moments that spin–orbit coupling brings. The real moments on protactinium, and their order, may be quite different, or they may vanish.", "A run with spin–orbit coupling can settle in several states, so it was started both afresh and from the saved density of a run without the coupling. The start from the density gives the values with the coupling, since it ended 117 meV per Pa atom below the fresh start, which had a gap of 0.45 eV. These starts can't rule out a still lower state. Each run that read the density was on the DFT code, and its time includes a repeat of the run that saved it."]}, "run_times": {"this_property": ["HSE06 single point with band energies, 2 runs (16 atoms, 3×3×3 k-mesh, bands at 5 k-points, spin-polarised): 2.7 to 3.0 min each on 16 vCPUs (AMD EPYC).", "PBEsol+U single point, 2 runs (16 atoms, 8 k-points, spin-polarised): 6 to 11 s each on 4 vCPUs (AMD EPYC).", "PBEsol+U search for the lowest filling of the orbitals (16 atoms, 8 k-points, spin-polarised, light settings): 70 s on 4 vCPUs (AMD EPYC).", "Together these used 97 vCPU-minutes."]}}